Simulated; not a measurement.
{"formula": "C22H30MnN12O8", "space_group": "P-1", "property": "Bader charges", "method": {"name": "r²SCAN+rVV10, with Bader's analysis of the density", "program": "our DFT code", "known_error": "In our tests on over 100 crystals, our DFT code's and VASP's mean charges of an element differed by 0.01 e in the median, and by about 0.3 e at most, in perchlorates, where our DFT code's match a calculation with all the electrons."}, "notes": ["Sites are numbered by element in the order of the structure's list, and are given only where an element's atoms differ by 0.05 e or more.", "A Bader charge is not an oxidation state: in a salt it's usually smaller, and in an alloy it also counts how the atoms share the space.", "Our own script averages the atoms' charges, and gives any maximum of the density on a bond between two like atoms of a non-metal or metalloid to those atoms.", "The remaining notes are on the crystal's structure and ground state.", "Without a U, the gap in r²SCAN+rVV10 of a compound with moments on an open d shell can be several times too narrow.", "r²SCAN+rVV10 can choose the wrong magnetic order, or give one to a crystal that really has none."], "caution": "The crystal's structure or ground state is in some doubt; see the notes after the results.", "values": {"mean_charges_e": {"Mn": 1.57, "C": 0.59, "O": -1.26, "N": -0.93, "H": 0.23}, "charges_of_unlike_sites_e": {"C1": 0.32, "C2": 0.53, "C3": 1.43, "C4": -0.01, "C5": 0.53, "C6": 0.32, "C7": -0.04, "C8": 1.92, "C9": 0.49, "C10": -0.03, "C11": 1.01, "O1": -1.29, "O2": -1.24, "O3": -1.3, "O4": -1.23, "N1": -1.36, "N2": -1.23, "N3": -0.78, "N4": -0.7, "N5": -0.18, "N6": -1.34, "H1": 0.63, "H2": 0.08, "H3": 0.07, "H4": 0.08, "H5": 0.07, "H6": 0.63, "H7": 0.1, "H8": 0.07, "H9": 0.63, "H10": 0.63, "H11": 0.09, "H12": 0.08, "H13": 0.07, "H14": 0.08, "H15": 0.09}, "mean_basin_volumes_Å3": {"Mn": 10.2, "C": 8.8, "O": 18.0, "N": 12.8, "H": 5.1}}, "structure": {"cell": {"a": 8.341, "b": 8.873, "c": 9.618, "alpha": 83.92, "beta": 85.41, "gamma": 68.37}, "sites": [["Mn", "1a", 0, 0, 0], ["C", "2i", 0.0587, 0.3573, 0.6355], ["C", "2i", 0.1435, 0.628, 0.9563], ["C", "2i", 0.1903, 0.1997, 0.4332], ["C", "2i", 0.2304, 0.4618, 0.9793], ["C", "2i", 0.287, 0.6805, 0.1287], ["C", "2i", 0.3352, 0.735, 0.4911], ["C", "2i", 0.3508, 0.4049, 0.0824], ["C", "2i", 0.3573, 0.3133, 0.5702], ["C", "2i", 0.3485, 0.1294, 0.3549], ["C", "2i", 0.3797, 0.5161, 0.1587], ["C", "2i", 0.5027, 0.8478, 0.6157], ["O", "2i", 0.031, 0.9898, 0.7709], ["O", "2i", 0.0514, 0.1872, 0.414], ["O", "2i", 0.2162, 0.0774, 0.0069], ["O", "2i", 0.3555, 0.3937, 0.666], ["N", "2i", 0.1701, 0.7362, 0.0297], ["N", "2i", 0.207, 0.2888, 0.5393], ["N", "2i", 0.3747, 0.9287, 0.7029], ["N", "2i", 0.3894, 0.0328, 0.2474], ["N", "2i", 0.4457, 1, 0.7851], ["N", "2i", 0.4965, 0.7555, 0.5135], ["H", "2i", 0.0137, 0.0681, 0.2879], ["H", "2i", 0.0539, 0.6487, 0.4094], ["H", "2i", 0.0425, 0.4821, 0.6501], ["H", "2i", 0.0485, 0.6778, 0.8766], ["H", "2i", 0.0796, 0.2856, 0.7365], ["H", "2i", 0.1532, 0.9647, 0.738], ["H", "2i", 0.2067, 0.379, 0.9162], ["H", "2i", 0.2422, 0.8476, 0.4443], ["H", "2i", 0.2749, 0.053, 0.0964], ["H", "2i", 0.308, 0.0569, 0.9313], ["H", "2i", 0.3073, 0.7717, 0.1845], ["H", "2i", 0.2814, 0.7011, 0.591], ["H", "2i", 0.3635, 0.6387, 0.4218], ["H", "2i", 0.4243, 0.2759, 0.0997], ["H", "2i", 0.4768, 0.4788, 0.2365]], "relaxed_in": "r²SCAN+rVV10", "starting_structure": "a measured one from the Crystallography Open Database"}, "ground_state": {"method": "r²SCAN+rVV10", "program": "our DFT code", "energy_above_hull_meV_per_atom": 190, "magnetic_order": "ferromagnetic", "kind_of_order_is_decided_in_this_method": false}, "notes_on_the_results": {"notes": ["The remaining notes are on the crystal's structure and ground state.", "Its volume ends 8% smaller and its cell's c ends 6% shorter than in the measured structure from which it began. The calculation leaves out thermal and zero-point expansion.", "The magnetic order is undecided, since the lowest states are too close to rank with confidence. The spins lie 8.3 Å or more apart and hardly couple, so they would be paramagnetic at all but the lowest temperatures."]}, "run_times": {"this_property": ["Our DFT code, r²SCAN+rVV10 single point with Bader charges (73 atoms, 64 k-points, spin-polarised): 1.9 min on 16 vCPUs (AMD EPYC)."]}}